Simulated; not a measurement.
{"formula": "Ba2ThBe2As4", "space_group": "C2/m", "property": "refractive index and optical absorption", "method": {"name": "r²SCAN+rVV10 by independent particles, moved to HSE06's gap, without excitons, local fields, phonons or spin–orbit coupling", "program": "dft", "known_error": "In our tests on 54 crystals with direct gaps over 1.2 eV, it missed the refractive index measured below the gap by 3% on average, while Abbe numbers were about a quarter too high, and absorption near the edge was often only half the measured."}, "notes": ["Coordinates of k are in the reciprocal axes of the conventional cell."], "caution": "Some of these results are doubtful; see the notes after them.", "structure": {"cell": {"a": 15.36, "b": 4.127, "c": 7.686, "beta": 111.01}, "sites": [["Ba", "4i", 0.1361, 0, 0.5738], ["Th", "2a", 0, 0, 0], ["Be", "4i", 0.3251, 0, 0.0229], ["As", "4i", 0.2066, 0, 0.1578], ["As", "4i", 0.475, 0, 0.2477]], "relaxed_in": "r²SCAN+rVV10", "starting_structure": "a calculated one from the Alexandria database"}, "values": {"refractive_index_at_long_wavelengths": 3.31, "electronic_permittivity": 11.0, "refractive_index_at_589_nm": 3.81, "refractive_index_at_589_nm_by_polarisation": {"at 32° from c": 3.57, "at 11° from a": 3.88, "along b": 3.99}, "birefringence_at_long_wavelengths": 0.192, "birefringence_at_589_nm": 0.416, "abbe_number": null, "onset_of_direct_absorption_at_1_per_μm_eV": 1.0, "onset_above_band_gap_eV": 0.4, "onset_of_direct_absorption_at_10_per_μm_eV": 1.95, "direct_absorption_at_589_nm_per_μm": 13, "efficiency_of_an_ideal_solar_cell_0.5_μm_thick_by_direct_absorption_percent": 14.5}, "ground_state": {"method": "r²SCAN+rVV10", "program": "dft", "energy_above_hull_meV_per_atom": 50, "magnetic_order": "none"}, "notes_on_the_results": {"notes": ["Every transition is moved up by 0.15 eV, which makes the least direct gap 0.88 eV, as in HSE06. The band gap in HSE06 is 0.60 eV, and without phonons nothing is absorbed between the two.", "The transition across r²SCAN+rVV10's least direct gap, at the zone-boundary point k = (1, 0, 0), is weak: its Kane energy 2|p|²/m is 0.58 eV, as a mean over polarisations. The first transition at that point whose mean Kane energy is 1 eV or more lies 1.56 eV higher.", "Some polarisation reaches 1 per μm at 0.90 eV, and at 1.46 eV all of them do, a spread of 0.57 eV. The first polarisation lies at 25° from c and the last nearly perpendicular to the bc plane, 59° apart.", "Up to 8 eV, the mean ε₂, smoothed by 0.1 eV, has peaks of 2.1 at 1.3 eV and 14 at 3.4 eV.", "Light of 589 nm lies above the direct gap, so the index there is the real part of a complex one, which we haven't tested and which can change fast with the wavelength. The mean index rises by 0.0314 from 656 to 486 nm, for an Abbe number of 89.2, which doesn't count, since the crystal absorbs at or near those wavelengths.", "Sunlight (AM1.5G) offers 62.2 mA/cm² above the band gap of 0.60 eV, of which a film 500 nm thick on a mirror, with no reflection at its front, absorbs 48.5 by direct transitions. With only the radiative loss of a perfect absorber with that gap, a film's efficiency would be 14.5%.", "The onsets share the error of HSE06's gap. In our tests on 27 semiconductors to which it gave under 1 eV, HSE06 missed the measured gap by 0.2 eV on average.", "The remaining notes are on the crystal's structure and ground state.", "In r²SCAN+rVV10, a gap as narrow as this crystal's is often half the real one, or less."]}, "run_times": {"this_property": ["HSE06 single point with band energies (9 atoms, 80 k-points, bands at 5 k-points): 48 s on 16 vCPUs (Intel Xeon).", "r²SCAN+rVV10 single point with independent-particle optics (9 atoms, 160 k-points, 80-point k-mesh for the optics, 112 bands, k·p interpolation between the k-points): 1.8 min on 4 vCPUs (Intel Xeon).", "r²SCAN+rVV10 single point with independent-particle optics (9 atoms, 160 k-points, 1 k-point for the optics, 37 empty bands): 84 s on 4 vCPUs (Intel Xeon).", "Together these used 26 vCPU-minutes."]}}